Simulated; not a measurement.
{"formula": "PaVO4", "space_group": "Cmmm", "property": "band gap", "method": {"name": "HSE06, without phonons or spin–orbit coupling, but for the values that name the coupling", "program": "dft", "known_error": "In our tests on seven magnetic oxides of Ti or V, HSE06's gap was 0.9 to 2.2 eV wider than the measured one."}, "notes": ["HSE06 can hold up moments and open a false gap in a compound that is really a metal, as many with one d electron or a mixed valence are.", "That is with the moments along c, and is only an estimate, since a magnet's band edges may be other states in the two methods.", "Coordinates of k are in the reciprocal axes of the conventional cell.", "The remaining notes are on the crystal's structure and ground state.", "Few compounds of Pa have been made, so a missing competing phase is likelier than usual.", "r²SCAN can choose the wrong magnetic order, or give one to a crystal that really has none."], "values": {"band_gap_eV": 2.42, "gap_type": "direct", "valence_top_at": "zone-boundary point k = (0, 1, 0.5)", "conduction_bottom_at": "zone-boundary point k = (0, 1, 0.5)", "least_direct_gap_eV": 2.42, "band_gap_with_spin_orbit_eV": 2.42}, "structure": {"cell": {"a": 6.592, "b": 6.694, "c": 3.492}, "sites": [["Pa", "2a", 0, 0, 0], ["V", "2c", 0.5, 0, 0.5], ["O", "4h", 0.2055, 0, 0.5], ["O", "4i", 0, 0.3146, 0]], "relaxed_in": "r²SCAN", "starting_structure": "a calculated one from the Alexandria database"}, "ground_state": {"method": "r²SCAN", "program": "dft", "energy_above_hull_meV_per_atom": 130, "band_gap_eV": 0.29, "band_gap_with_spin_orbit_eV": 0.29, "magnetic_order": "ferromagnetic"}, "notes_on_the_results": {"notes": ["Both edges belong to the majority spin.", "Spin–orbit coupling doesn't change the gap in r²SCAN on this structure, and so is taken not to change HSE06's.", "The coupling changes the ground state's gap by at most a third, and on average narrows its direct gaps by under a third of the least one, so the bands are taken not to be inverted by it.", "The remaining notes are on the crystal's structure and ground state.", "The crystal lies 130 meV per atom above another structure of this formula, one from our own calculations in space group P2/c."]}, "run_times": {"this_property": ["HSE06 single point with band energies (6 atoms, 90 k-points, bands at 3 k-points, spin-polarised): 55 s on 16 vCPUs (Intel Xeon)."]}}